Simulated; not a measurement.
{"step": "Ta(CH3)2* → Ta(CH2)(CH3)* + H*", "face": "ε-TaN(10-11)", "about": "Part of a network of reactions for the thermal atomic layer deposition of TaN on itself. The slab was cut from the crystal at rev-vdW-DF2's lattice (a = 5.210, c = 2.913 Å), and is 9.2 Å thick, with its lowest 58% of atoms held and N outermost. In rev-vdW-DF2 it had the lowest surface energy of 12 endings with the film's own formula, of 4 low-index faces that aren't polar, each in its smallest cell. In rev-vdW-DF2's tests of this slab with Cl, CO and an adatom, a finer k-mesh than the energies' moved an energy of adsorption by up to 0.02 eV (0.7%), a wider cell (where the site was the same) by 0.006 eV (0.3%), and more held layers by 0.03 eV (1.1%), where the percentages are of those energies' mean size. Vibrations are taken on a rigid slab, so by the reduced mass the stretch of a bond to one of its N, other than H's, can be a quarter or more too low. The film is taken to be this form of the crystal, though it may grow in another, or be amorphous.", "method": "Plane-wave PAW DFT in our DFT code. rev-vdW-DF2 made the structures and vibrations, from starts that learned potentials proposed, and r²SCAN+rVV10, optB88-vdW and RPBE are single points on those structures. optB88-vdW is close kin to rev-vdW-DF2, so their agreement shows little, and RPBE has no dispersion, so it binds large fragments too weakly. A star marks what is adsorbed. Each fragment is alone in its cell on a clean face, where a film that grows is crowded and rough. Energies are electronic, with no zero-point energy unless they say so. The slab is Ta48N48, with its lowest 56 atoms held, in a cell of 1.12 nm² by 25 Å, with a dipole correction. Its k-mesh is 2×2 shifted for structures and 3×3 shifted for energies, which are extrapolated from a Gaussian smearing of 0.2 eV. Each energy had a search for lower electronic states. rev-vdW-DF2's also tested for a magnet, and the other methods have spin only where it found one. Wavenumbers are with the slab held still, so by the reduced mass the stretch of a bond to one of its atoms is too low, by up to about half where that atom is much the lighter. Reactants and products are each at their lowest found, and apart, from runs that aren't among those timed here. Atoms count as bonded within 1.22 times the sum of their covalent radii plus 0.1 Å, and hollows of different stacking aren't told apart.", "search": "The learned potential PET-MAD began 18 scans and 40 guesses with the bonds half made, and refined the lowest, which it also tried at 24 other places. Another learned potential climbed from 32 copies of the lowest tops. DFT tried 2 of the lowest paths, and a lower one may exist. Moves between sites and conformers are taken to be faster than the step. One calculator jumped between all these structures, which is the likely cause of any warning on its trajectory's energy.", "known_errors": ["Against 15 barriers of small molecules on Ru, Rh, Ir and NiAl, derived from measurements (three are those of functionals that match molecular beams, one of them RPBE), the mean absolute error was 0.41 eV (46% of the mean size) in rev-vdW-DF2, 0.50 (55%) in r²SCAN+rVV10, 0.35 (39%) in optB88-vdW and 0.16 (18%) in RPBE. On average rev-vdW-DF2 put the 7 from the gas 0.56 eV (77%) too low, the 5 splittings on the surface 0.29 eV (31%) too low and the 3 recombinations 0.28 eV (22%) too high. In rev-vdW-DF2, 29 differences between them of over 0.2 eV (0.87 on average) were 58% off, and 86% had the right sign. So rev-vdW-DF2 missed our pass mark (0.2 eV and 25%, with differences under 50% off and 85% right in sign). RPBE met it. Trends between faces are barely tested. No measured case had a halogen, a precursor or a large ligand, or was on Mo or a silicide.", "In all 26 whole reactions that were checked against tabulated enthalpies (of metal halides, carbonyls and RuO₄), all four methods put the way from the gaseous precursor to the film too far uphill, by a mean 1.6 to 1.9 eV a molecule (47% to 57% of the mean size). Their spread doesn't show this error, and how it's shared among the steps is unknown.", "A random 162 steps were searched again on PET-MAD alone, about three times as hard and from another seed. In rev-vdW-DF2 its top was over 0.1 eV lower (about 14% of a typical barrier) in 24, and that much higher in 11. Only 10 of the lower ones were converged saddles that lead to the products, and those were at most 0.5 eV lower.", "As a test of the program alone, VASP made r²SCAN+rVV10 single points on the same structures for 1099 steps of smaller fragments without spin. Its barriers differed from our DFT code's by a mean 0.004 eV (0.6% of their mean size), and by at most 0.03."], "outcome": "The top is a saddle that was converged on DFT's forces, with a negative curvature along its mode. DFT relaxations from its two sides gave the structures before and after it. Those could stop at 0.05 eV/Å, so either may be a shelf and no true minimum.", "top_above_the_reactants_eV": {"rev-vdW-DF2": 0.42, "r²SCAN+rVV10": 0.47, "optB88-vdW": 0.47, "RPBE": 0.59, "range": "0.17 eV, 35% of their mean size (0.05 eV without RPBE)"}, "reaction_energy_eV": {"rev-vdW-DF2": -0.73, "r²SCAN+rVV10": -0.71, "optB88-vdW": -0.67, "RPBE": -0.3, "range": "0.43 eV, 71% of their mean size (0.06 eV without RPBE)", "signs": "agree"}, "rates": {"about": "By transition-state theory, at kT/h over the highest in free energy of the top and the two sides, with no tunnelling, diffusion or count of equivalent paths. Where two fragments meet, a constant is per site, and is to be multiplied by both coverages. The adsorbate's atoms vibrate harmonically on a rigid slab, with imaginary modes and those under 50 cm⁻¹ raised to that, which understates the entropy of what is loosely bound.", "°C": [200, 300, 400], "forward": {"rev-vdW-DF2_zero_point_change_to_the_top_eV": -0.14, "rev-vdW-DF2_prefactor_over_the_top_at_300_°C_per_s": "9.4e+12", "log10_rate_constant_per_s": {"rev-vdW-DF2": [9.9, 10.5, 10.9], "r²SCAN+rVV10": [9.4, 10.1, 10.5], "optB88-vdW": [9.4, 10.1, 10.6], "RPBE": [8.2, 9.0, 9.7], "range": [1.7, 1.5, 1.2], "range_without_RPBE": [0.5, 0.4, 0.4]}}, "backward": {"rev-vdW-DF2_zero_point_change_to_the_top_eV": -0.03, "rev-vdW-DF2_prefactor_over_the_top_at_300_°C_per_s": "1.0e+14", "log10_rate_constant_per_s": {"rev-vdW-DF2": [1.9, 4.1, 5.6], "r²SCAN+rVV10": [1.6, 3.8, 5.4], "optB88-vdW": [2.1, 4.2, 5.7], "RPBE": [4.8, 6.5, 7.6], "range": [3.2, 2.7, 2.2], "range_without_RPBE": [0.5, 0.4, 0.3]}}}, "in_rev-vdW-DF2": {"apart": {"Ta(CH3)2*": "Ta to 2 N and 4 Ta; C to 1 Ta; H to 1 Ta", "Ta(CH2)(CH3)*": "Ta to 2 N and 4 Ta; C to 2 Ta; C to 1 Ta", "H*": "H to 2 Ta"}, "along_the_path": {"before": {"eV_against_the_top_on_the_structures_mesh": -0.41, "parting_C2–H3_Å": 1.12, "bonded": "Ta to 2 N and 4 Ta; C to 1 Ta; H to 1 Ta"}, "top": {"eV_against_the_top_on_the_structures_mesh": 0.0, "parting_C2–H3_Å": 1.42, "bonded": "Ta to 2 N and 4 Ta; C to 1 Ta; H to 1 Ta"}, "after": {"eV_against_the_top_on_the_structures_mesh": -0.58, "parting_C2–H3_Å": 2.38, "bonded": "Ta to 2 N and 4 Ta; C to 2 Ta; H to 2 Ta"}}, "at_the_top": {"bonds_to_the_slab_Å": {"Ta1–N(s)": [2.01, 2.06], "Ta1–Ta(s)": [2.84, 2.94, 3.17, 3.37], "C2–Ta(s)": [2.45], "H3–Ta(s)": [1.91]}, "own_bonds_Å": {"Ta1–C2": 2.14, "C2–H4": 1.11, "C2–H5": 1.11, "Ta1–C6": 2.17, "C6–H7": 1.11, "C6–H8": 1.11, "C6–H9": 1.1}, "bader_charge_e": 0.41, "bader_charges_e": {"Ta1": 1.8, "C2": -0.73, "H3": -0.19, "H4": 0.0, "H5": 0.05, "C6": -0.52, "H7": -0.01, "H8": 0.0, "H9": 0.01}, "work_function_eV": {"clean": 4.28, "with_it": 3.98}, "d_band_centre_of_the_bonded_atoms_when_clean_eV": 0.95, "largest_move_of_a_slab_atom_Å": 0.19, "wavenumbers_cm-1": "824i 71 74 85 119 137 172 182 363 403 450 479 516 534 570 931 1112 1134 1314 1352 1370 1618 2822 2865 2882 2952 3009", "structure_Å": "Ta1 0.00 0.00 1.01; C2 1.68 -1.30 1.33; H3 2.92 -1.37 0.65; H4 1.75 -2.40 1.42; H5 1.92 -0.91 2.35; C6 -0.49 1.03 2.86; H7 -0.90 0.28 3.56; H8 0.43 1.45 3.32; H9 -1.22 1.85 2.78; Ta(s) -1.66 0.18 -1.28; Ta(s) 0.30 2.78 -0.86; Ta(s) 0.29 -2.53 -0.87; N(s) 0.42 0.73 -0.87; Ta(s) 2.52 0.10 -0.49; N(s) -1.17 -1.40 0.17"}}, "run_times": ["a search for a fragment's poses with the learned potential PET-MAD (105 atoms): 620 s on 16 vCPUs (AMD EPYC).", "a search for a step's saddles with the learned potential PET-MAD (105 atoms): 1,274 s on 16 vCPUs (AMD EPYC).", "rev-vdW-DF2 search for a saddle and its ends in our DFT code, with the learned potential PET-MAD choosing the steps, 2 runs (105 atoms): 1,395 to 1,571 s each on 16 vCPUs (AMD EPYC).", "rev-vdW-DF2 relaxation of a slab in our DFT code (96 atoms): 72 s on 16 vCPUs (AMD EPYC).", "rev-vdW-DF2 single point on a slab in our DFT code, with a search for lower electronic states, 3 runs (96 to 105 atoms): 51 to 1,028 s each on 16 vCPUs (Intel Xeon).", "r²SCAN+rVV10 single point on a slab in our DFT code, with a search for lower electronic states, 2 runs (96 to 105 atoms): 514 to 856 s each on 16 vCPUs (Intel Xeon).", "optB88-vdW single point on a slab in our DFT code, with a search for lower electronic states, 2 runs (96 to 105 atoms): 78 to 449 s each on 16 vCPUs (AMD EPYC, Intel Xeon).", "RPBE single point on a slab in our DFT code, with a search for lower electronic states, 2 runs (96 to 105 atoms): 91 to 153 s each on 16 vCPUs (AMD EPYC, Intel Xeon).", "searches for saddles and their ends with a learned potential, and not DFT (105 atoms): 29 s on one shared H100.", "rev-vdW-DF2 force constants of an adsorbate by finite differences in our DFT code, 2 runs (105 atoms): 1,459 to 2,140 s each on 16 vCPUs (Intel Xeon)."]}